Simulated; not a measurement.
{"formula": "CuGa3As2Se2", "space_group": "P-4m2", "property": "point defect", "of": {"defect": "Ga on Cu's site"}, "method": {"name": "HSE06 supercell at one k-point, with the atoms held where r²SCAN left them after a search in PBEsol, and corrected for its size", "program": "VASP 6.6.1, with our DFT code for the band gap and the permittivities, and pydefect 0.10.1 for the correction", "known_error": "This sort of defect wasn't checked systematically, but donors' levels deeper than 0.1 eV were 0.3 eV from measured ones on average, and anion vacancies' 0.5 eV."}, "notes": ["Charges from +2 to 0 were calculated, in a supercell of 64 atoms whose images lie 11.2 Å apart. There, at one mean-value k-point, away from Γ, VASP relaxed eight defect structures with PBEsol, and then, with r²SCAN, the best at each charge that the defect held. A relaxation stops, often at its first step in the second functional, once it is predicted to gain under 4 meV more in the first or 8 meV in the second, and that gain is counted. One that runs out of steps may have up to 50 meV left. The size correction (after Kumagai and Oba) uses a static permittivity of 11.5 to 12.3 by axis, from our DFT code's perturbation theory with r²SCAN. That functional gives this crystal a direct gap of only 0.30 eV, so the permittivity is a rough one, from a coarse k-mesh that avoids the points of high symmetry.", "A shallow level's depth isn't the hybrid's own, since the model takes its mass and permittivity from the study in r²SCAN.", "The remaining notes are on the crystal's structure and ground state.", "r²SCAN puts Cu's and Ag's filled d levels too high, so such a compound's gap is typically 0.6 to 1.1 eV too narrow, and can close."], "caution": "Some of these results are doubtful; see the notes after them.", "values": {"host_band_gap_eV": 0.97, "stable_charges": [2, 1, 0], "further_charges_may_be_stable": true, "transition_levels": [{"charges": "+2/+1", "above_valence_band_eV": 0.94, "below_conduction_band_eV": 0.03, "kind": "shallow donor"}, {"charges": "+1/0", "above_valence_band_eV": 0.97, "below_conduction_band_eV": 0.0, "kind": "shallow donor"}]}, "structure": {"cell": {"a": 3.976, "c": 11.282}, "sites": [["Cu", "1a", 0, 0, 0], ["Ga", "1d", 0, 0, 0.5], ["Ga", "2f", 0.5, 0.5, 0.2484], ["As", "2g", 0, 0.5, 0.3737], ["Se", "2g", 0, 0.5, 0.8801]], "relaxed_in": "r²SCAN", "starting_structure": "a calculated one, made by putting other elements into a structure from the Materials Project or the Crystallography Open Database and relaxing it with the learned potential PET-OMat"}, "ground_state": {"method": "r²SCAN", "program": "our DFT code", "energy_above_hull_meV_per_atom": 9, "magnetic_order": "none"}, "notes_on_the_results": {"notes": ["VASP then ran HSE06 on two of the defect's structures and on the perfect cell, with the atoms held. Those are the states that were stable in r²SCAN or might become so, and the hybrid hasn't tested any other charge. The valence-band top is the perfect cell's highest level, moved by r²SCAN's step from its k-point to the true top, and the gap of 1.0 eV is HSE06's by our DFT code.", "As the Fermi level rises through the gap, the defect's charge goes from +2 to +1, then 0. (+2/+1) is shallow: no deeper state of its electron was found, and a hydrogen-like model with a calculated band mass of 0.083 free-electron masses binds it by roughly 0.031 eV. (+1/0) is shallow: no deeper state of its electron was found, and a hydrogen-like model with a calculated band mass of 0.083 free-electron masses binds it by under 0.01 eV. No negative state was found to be stable in the gap.", "Counting from the valence-band top, the study from r²SCAN's energies, in the same gap, has (+2/+1) shallow, about 0.031 eV from the conduction-band bottom by a hydrogen-like model; (+1/0) shallow, under 0.01 eV from the conduction-band bottom by a hydrogen-like model.", "At a charge of +2, it has 4 Se at 2.44 Å, where Cu had 4 Se at 2.40 Å.", "No run was made at a negative charge, since the search stops where PBEsol shows no level of the defect's own for more electrons, so such a state isn't ruled out.", "With so narrow a gap in r²SCAN the bands are far from parabolic, so the band mass is rough, and so is a shallow level's depth. Only the nearest neighbours are listed, so longer bonds may be left out."]}, "run_times": {"this_property": ["Our DFT code, r²SCAN single point (8 atoms, 50 k-points): 9 s on 4 vCPUs (AMD EPYC).", "Our DFT code, HSE06 single point with band energies, 2 runs (8 atoms, 147 k-points): 71 s (bands at 2 k-points) and 2.4 min (bands at 5 k-points) on 16 vCPUs (AMD EPYC).", "Our DFT code, HSE06 single point (8 atoms, 147 k-points): 47 s on 16 vCPUs (AMD EPYC).", "Our DFT code, r²SCAN single point with band energies (8 atoms, 150 k-points, bands at 4 k-points): 14 s on 4 vCPUs (AMD EPYC).", "Our DFT code, r²SCAN DFPT permittivity and Born charges with their ground state (8 atoms, 50 k-points): 4.5 min on 4 vCPUs (AMD EPYC).", "Our DFT code, r²SCAN DFPT Γ-point phonons with their ground state (8 atoms, 50 k-points): 24 min on 4 vCPUs (AMD EPYC).", "pydefect, finite-size charge corrections, 7 runs: 2 to 3 s each on 4 vCPUs, summing to 15 s.", "Its runs, timed or not, include those on the perfect crystal, and the semilocal search for the defect's structures."]}}